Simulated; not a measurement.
{"formula": "C7H6N2S2", "space_group": "P2_1/c", "property": "Bader charges", "method": {"name": "r²SCAN+rVV10, with Bader's analysis of the density", "program": "our DFT code", "known_error": "In our tests on over 100 crystals, our DFT code's and VASP's mean charges of an element differed by 0.01 e in the median, and by about 0.3 e at most, in perchlorates, where our DFT code's match a calculation with all the electrons."}, "notes": ["Sites are numbered by element in the order of the structure's list, and are given only where an element's atoms differ by 0.05 e or more.", "A Bader charge is not an oxidation state: in a salt it's usually smaller, and in an alloy it also counts how the atoms share the space.", "Our own script averages the atoms' charges, and gives any maximum of the density on a bond between two like atoms of a non-metal or metalloid to those atoms.", "The remaining notes are on the crystal's structure and ground state.", "In a crystal of molecules, the gap in r²SCAN+rVV10 was typically 35 to 45% narrower than by G₀W₀ in our tests."], "structure": {"cell": {"a": 5.206, "b": 13.166, "c": 11.569, "beta": 111.74}, "sites": [["C", "4e", -0.0093, 0.0726, 0.2514], ["C", "4e", 0.0374, 0.5726, 0.6388], ["C", "4e", 0.125, 0.507, 0.3484], ["C", "4e", 0.1542, 0.7178, 0.5531], ["C", "4e", 0.2623, 0.0598, 0.3353], ["C", "4e", 0.3093, 0.5859, 0.7227], ["C", "4e", 0.4258, 0.5192, 0.8214], ["H", "4e", 0.1329, 0.6347, 0.2358], ["H", "4e", 0.2662, 0.146, 0.1305], ["H", "4e", 0.3351, 0.5171, 0.4133], ["H", "4e", 0.3496, 0.1114, 0.413], ["H", "4e", 0.4048, 0.2086, 0.0458], ["H", "4e", 0.3633, 0.029, 0.6138], ["N", "4e", 0.041, 0.147, 0.9527], ["N", "4e", 0.3002, 0.1436, 0.049], ["S", "4e", 0.1199, 0.689, 0.9522], ["S", "4e", 0.454, 0.6934, 0.6829]], "relaxed_in": "r²SCAN+rVV10", "starting_structure": "a measured one from the Crystallography Open Database"}, "values": {"mean_charges_e": {"C": 0.02, "H": 0.19, "N": -0.82, "S": 0.17}, "charges_of_unlike_sites_e": {"C1": -0.04, "C2": 0.39, "C3": 0.0, "C4": -0.01, "C5": -0.04, "C6": -0.19, "C7": 0.01, "H1": 0.06, "H2": 0.42, "H3": 0.11, "H4": 0.07, "H5": 0.41, "H6": 0.09, "N1": -0.94, "N2": -0.69, "S1": 0.08, "S2": 0.27}, "mean_basin_volumes_Å3": {"C": 10.3, "H": 5.4, "N": 11.9, "S": 27.8}}, "ground_state": {"method": "r²SCAN+rVV10", "program": "our DFT code", "energy_above_hull_meV_per_atom": 236, "magnetic_order": "none"}, "notes_on_the_results": {"notes": ["The remaining notes are on the crystal's structure and ground state.", "Its volume ends 6% smaller than in the measured structure from which it began. The calculation leaves out thermal and zero-point expansion."]}, "run_times": {"this_property": ["Our DFT code, r²SCAN+rVV10 single point with Bader charges (68 atoms, 63 k-points): 38 s on 16 vCPUs (Intel Xeon)."]}}